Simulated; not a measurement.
{"formula": "La8AsP3Te4", "space_group": "R-3m", "property": "Bader charges", "method": {"name": "r²SCAN+rVV10, with Bader's analysis of the density", "program": "our DFT code", "known_error": "In our tests on over 100 crystals, our DFT code's and VASP's mean charges of an element differed by 0.01 e in the median, and by about 0.3 e at most, in perchlorates, where our DFT code's match a calculation with all the electrons."}, "notes": ["A Bader charge is not an oxidation state: in a salt it's usually smaller, and in an alloy it also counts how the atoms share the space.", "Our own script averages the atoms' charges, and gives any maximum of the density on a bond between two like atoms of a non-metal or metalloid to those atoms.", "Electrons between the atoms, as in an electride, count as an atom's unless the density has a maximum there.", "The values leave out spin–orbit coupling."], "values": {"mean_charges_e": {"La": 1.6, "As": -1.8, "P": -1.88, "Te": -1.34}, "mean_basin_volumes_Å3": {"La": 23.6, "As": 35.1, "P": 33.4, "Te": 42.1}}, "structure": {"cell": {"a": 8.748, "c": 22.27}, "sites": [["La", "6c", 0, 0, 0.261], ["La", "18h", 0.1647, 0.8353, 0.5936], ["As", "3a", 0, 0, 0], ["P", "9e", 0.5, 0, 0], ["Te", "3b", 0, 0, 0.5], ["Te", "9d", 0.5, 0, 0.5]], "relaxed_in": "r²SCAN+rVV10", "starting_structure": "a calculated one from the Alexandria database"}, "ground_state": {"method": "r²SCAN+rVV10", "program": "our DFT code", "energy_above_hull_meV_per_atom": 1, "magnetic_order": "none"}, "run_times": {"this_property": ["Our DFT code, r²SCAN+rVV10 single point with Bader charges (16 atoms, 448 k-points): 34 s on 16 vCPUs (AMD EPYC)."]}}